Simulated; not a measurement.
{"formula": "Mg3ZnS4", "space_group": "P-43m", "property": "point defect", "of": {"defect": "Al on Zn's site"}, "method": {"name": "HSE06 supercell at one k-point, with the atoms held where r²SCAN left them after a search in PBEsol, and corrected for its size", "program": "VASP 6.6.1, with our DFT code for the band gap and the permittivities, and pydefect 0.10.1 for the correction"}, "notes": ["Charges from +1 to −1 were calculated, in a supercell of 48 atoms whose images lie 9.7 Å apart. There, at one mean-value k-point, away from Γ, VASP relaxed eleven defect structures with PBEsol, and then, with r²SCAN, the best at each charge that the defect held. A relaxation stops, often at its first step in the second functional, once it is predicted to gain under 4 meV more in the first or 8 meV in the second, and that gain is counted. One that runs out of steps may have up to 50 meV left. The size correction (after Kumagai and Oba) uses a static permittivity of 6.8.", "Only the nearest neighbours are listed, so longer bonds may be left out.", "The remaining notes are on the crystal's structure and ground state.", "The gap in r²SCAN is typically 20 to 30% too narrow, by our tests."], "caution": "Some of these results are doubtful; see the notes after them.", "structure": {"cell": {"a": 5.594}, "sites": [["Mg", "3c", 0, 0.5, 0.5], ["Zn", "1a", 0, 0, 0], ["S", "4e", 0.2437, 0.2437, 0.2437]], "relaxed_in": "r²SCAN", "starting_structure": "a calculated one from the Alexandria database"}, "values": {"host_band_gap_eV": 4.1, "stable_charges": [1, 0, -1], "transition_levels": [{"charges": "+1/0", "above_valence_band_eV": 4.02, "below_conduction_band_eV": 0.08, "kind": "shallow donor"}, {"charges": "0/-1", "above_valence_band_eV": 4.07, "below_conduction_band_eV": 0.03}]}, "ground_state": {"method": "r²SCAN", "program": "our DFT code", "energy_above_hull_meV_per_atom": 35, "magnetic_order": "none"}, "notes_on_the_results": {"notes": ["VASP then ran HSE06 on three of the defect's structures and on the perfect cell, with the atoms held. Those are the states that were stable in r²SCAN or might become so, and the hybrid hasn't tested any other charge. The valence-band top is the perfect cell's highest level, moved by r²SCAN's step from its k-point to the true top, and the gap of 4.1 eV is HSE06's by our DFT code.", "As the Fermi level rises through the gap, the defect's charge goes from +1 to 0, then −1. (+1/0) is shallow: no deeper state of its electron was found, and a hydrogen-like model with a calculated band mass of 0.27 free-electron masses binds it by roughly 0.078 eV. (0/−1) lies 4.07 eV above the valence-band top and 0.03 eV below the conduction-band bottom.", "Counting from the valence-band top, the study from r²SCAN's energies, in the same gap, has (+1/0) shallow, about 0.078 eV from the conduction-band bottom by a hydrogen-like model; (0/−1) at 4.10 eV.", "At a charge of +1, it has 4 S at 2.30 Å, where Zn had 4 S at 2.36 Å. At a charge of −1, it has 3 S at 2.36 Å and 3 Mg at 2.87 Å, where Zn had 4 S at 2.36 Å (of which 1 S is now 3.58 Å away), and lies 1.2 Å off the site.", "A shallow level's depth isn't the hybrid's own, since the model takes its mass and permittivity from the study in r²SCAN. The level (0/−1) lies so near the conduction-band bottom that the charge −1 may not be stable. HSE06 often makes so wide a gap too narrow, by a few tenths of an eV or, in the widest, by over 2 eV, so levels may lie further from one edge or both than is given, and one just inside the true gap may be missed."], "on_the_method": {"known_error": "Twenty donors' levels were 0.13 eV from measured ones on average, but the eight deeper than 0.1 eV were 0.3 off and the worst 1.2."}}, "run_times": {"this_property": ["Our DFT code, r²SCAN single point (8 atoms, 54 k-points): 2 s on 4 vCPUs (AMD EPYC 9R45).", "Our DFT code, HSE06 single point (8 atoms, 32 k-points): 11 s on 16 vCPUs (AMD EPYC).", "Our DFT code, r²SCAN single point with band energies (8 atoms, 108 k-points, bands at 4 k-points): 6 s on 4 vCPUs (AMD EPYC).", "Our DFT code, r²SCAN DFPT Γ-point phonons, permittivity and Born charges with their ground state (8 atoms, 54 k-points, further k-points of its own for the field's response): 38 s on 4 vCPUs (AMD EPYC).", "pydefect, finite-size charge corrections, 19 runs: 2 to 3 s each on 4 vCPUs (AMD EPYC), summing to 41 s.", "Its runs, timed or not, include those on the perfect crystal, and the semilocal search for the defect's structures."]}}